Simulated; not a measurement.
{"formula": "Ba3Al2P4", "space_group": "Pnma", "property": "Seebeck coefficient against doping and temperature", "of": {"carriers": "holes"}, "method": {"name": "Boltzmann equation at a constant relaxation time, on r²SCAN's bands with spin–orbit coupling and without rVV10", "program": "The DFT code and BoltzTraP2 26.3.1", "known_error": "In our only tests with gaps over 1 eV in r²SCAN, on three oxides and TiCoSb, whose gaps reach 2.2 eV, it fell short of all 14 measured coefficients, typically by a third. Our checks add no k-points between the lines that a note describes, so a value can occasionally be off by several times what they show, above all where many bands cross near an edge, as in a supercell."}, "notes": ["Each mass is that of one parabolic band with as many holes and the same conductivity or Seebeck coefficient.", "The values without an axis are for grains of all orientations side by side.", "While one sign of carrier conducts, the coefficient depends on how the relaxation time changes with energy, and not on its length. The second set of values has scattering in proportion to the density of states, which in doped crystals missed measurements by more, nearly always falling short, and sometimes had the wrong sign.", "The highest power factor is sought among the dopings of 10¹⁷ to 10²¹ per cm³ that give the coefficient the carriers' own sign, and leave the Fermi level within 0.5 eV of the gap.", "Doping only moves the Fermi level in the static crystal's bands, which is crude at 10²¹ per cm³. Phonon drag and polarons are left out, and whether the crystal can be so doped or so heated isn't calculated.", "The remaining notes are on the crystal's structure and ground state.", "The gap in r²SCAN+rVV10 is typically 20 to 30% too narrow, by our tests."], "structure": {"cell": {"a": 7.264, "b": 11.532, "c": 11.602}, "sites": [["Ba", "4c", 0.0963, 0.25, 0.2341], ["Ba", "8d", 0.0784, 0.0772, 0.8614], ["Al", "8d", 0.0582, 0.125, 0.536], ["P", "4c", 0.3074, 0.25, 0.4721], ["P", "4c", 0.4096, 0.25, 0.8308], ["P", "8d", 0.1531, 0.5568, 0.6128]], "relaxed_in": "r²SCAN+rVV10", "starting_structure": "a calculated one from the Materials Project"}, "values": {"net_doping_per_cm3": [1e+18, 1e+19, 1e+20, 1e+21], "seebeck_coefficient_microvolt_per_K": {"300 K": [576, 379, 196, 62], "600 K": [674, 476, 281, 105], "900 K": [719, 521, 324, 135]}, "seebeck_coefficient_with_scattering_by_density_of_states_microvolt_per_K": {"300 K": [504, 308, 128, 54], "600 K": [615, 417, 226, 80], "900 K": [672, 474, 279, 100]}, "seebeck_coefficient_by_axis_microvolt_per_K": {"a": {"300 K": [602, 405, 221, 78], "600 K": [694, 495, 299, 108], "900 K": [724, 527, 328, 128]}, "b": {"300 K": [560, 362, 172, -10], "600 K": [627, 429, 231, 46], "900 K": [679, 482, 285, 115]}, "c": {"300 K": [null, null, null, null], "600 K": [null, null, null, null], "900 K": [null, null, null, null]}}, "conductivity_over_relaxation_time_1e18_per_ohm_m_s": {"300 K": [0.019, 0.18, 1.7, 11], "600 K": [0.013, 0.13, 1.3, 9.9], "900 K": [0.011, 0.1, 1.0, 8.5]}, "conductivity_over_relaxation_time_by_axis_1e18_per_ohm_m_s": {"a": {"300 K": [0.025, 0.25, 2.5, 22], "600 K": [0.022, 0.22, 2.2, 19], "900 K": [0.019, 0.19, 1.8, 16]}, "b": {"300 K": [0.014, 0.14, 1.2, 4.1], "600 K": [0.0075, 0.074, 0.68, 3.3], "900 K": [0.0048, 0.047, 0.45, 2.8]}, "c": {"300 K": [null, null, null, null], "600 K": [null, null, null, null], "900 K": [null, null, null, null]}}, "undoped_seebeck_coefficient_microvolt_per_K": {"900 K": -218}, "undoped_seebeck_coefficient_with_scattering_by_density_of_states_microvolt_per_K": {"900 K": -306}, "undoped_seebeck_coefficient_by_axis_microvolt_per_K": {"a": {"900 K": -276}, "b": {"900 K": -339}, "c": {"900 K": null}}, "undoped_conductivity_over_relaxation_time_1e18_per_ohm_m_s": {"900 K": 0.00039}, "undoped_conductivity_over_relaxation_time_by_axis_1e18_per_ohm_m_s": {"a": {"900 K": 0.00076}, "b": {"900 K": 0.0002}, "c": {"900 K": null}}, "undoped_carriers_of_each_sign_per_cm3": {"900 K": 1.5e+16}, "fermi_level_below_the_valence_band_top_eV": {"300 K": [-0.11, -0.05, 0.02, 0.13], "600 K": [-0.29, -0.17, -0.04, 0.12], "900 K": [-0.49, -0.31, -0.12, 0.09]}, "conductivity_mass_in_electron_masses": {"300 K": [1.5, 1.5, 1.7, 2.6], "600 K": [2.1, 2.1, 2.2, 2.8], "900 K": [2.7, 2.7, 2.8, 3.3]}, "seebeck_mass_in_electron_masses": {"300 K": [1.9, 1.9, 2.0, 2.1], "600 K": [2.0, 2.0, 2.0, 1.9], "900 K": [1.9, 1.9, 1.9, 1.8]}, "highest_power_factor_over_relaxation_time_1e10_W_per_m_K2_s": {"300 K": 7.0, "600 K": 14, "900 K": 17}, "doping_at_that_power_factor_per_cm3": {"300 K": 2e+20, "600 K": 4e+20, "900 K": 6e+20}, "seebeck_coefficient_at_that_power_factor_microvolt_per_K": {"300 K": 145, "600 K": 172, "900 K": 181}, "gap_of_these_bands_eV": 1.59}, "ground_state": {"method": "r²SCAN+rVV10", "program": "dft", "energy_above_hull_meV_per_atom": 0, "magnetic_order": "none"}, "notes_on_the_results": {"notes": ["The bands have a gap of 1.59 eV, against a gap of 1.59 eV without spin–orbit coupling.", "Within 0.3 eV of their top, the valence bands have maxima at a point near k = (0, 0, 0.28) (2 valleys), at a point near k = (0, 0.06, 0.11) (2 valleys, 0.07 eV lower) and at Γ (one valley, 0.14 eV lower). Here k is in the reciprocal axes of the conventional cell. Valleys with a barrier of under 15 meV between them count as one. Where two bands cross, the interpolation can make the crossing look like a valley.", "The sums count the calculated bands' states within 1.2 eV of the band edges, with BoltzTraP2's limit on the Fermi function's argument (fd._FD_XMAX) set to 60. For the second set, our script finds the mean squared velocity at each energy in bins of 0.005 meV, on up to eight randomly shifted k-meshes.", "BoltzTraP2 interpolated the bands from 203 k-points that symmetry leaves distinct, and misses further points near the edges by about 2 meV. The crystal's lattice planes lie up to 11.6 Å apart, so each k-point near a band edge was put on a line of 12 across the zone, at right angles to those planes. As a check, the sums were repeated with lines of half as many, and with a Fourier series that is smoother from one line to the next, each time with other random shifts. That changes the given tables of Seebeck coefficients and conductivities by 4% or less, with a coefficient's size taken as at least 86 μV/K and at most 500. Any that it changes by over 5%, or doesn't give, is null, as is an axis's coefficient wherever its conductivity is. So is any mass or power factor that rests on one, or itself changes by over 10%, or whose best doping isn't settled.", "The undoped values hang on the gap, and the coefficient above all on the assumption that electrons and holes have the same relaxation time. At 900 K they hold only for a perfect crystal, since a real one's defects can outnumber so few carriers. At 300 and 600 K so few carriers cross the gap that they aren't given.", "The remaining notes are on the crystal's structure and ground state.", "An estimate puts this formula's other structure higher. It rests on a stored DFT result in the DFT code's r²SCAN, shifted by a fit to the scale of the DFT code's r²SCAN+rVV10. Only the shift depends on a structure that a learned potential relaxed."]}, "run_times": {"this_property": ["r²SCAN single point (36 atoms, 12 k-points): 25 s on 4 vCPUs (AMD EPYC).", "r²SCAN single point (36 atoms, 54 k-points): 16 s on 16 vCPUs (AMD EPYC).", "r²SCAN single point with band energies, 2 runs (36 atoms, 12 k-points): 14 s (bands at 12 k-points) and 33 s (bands at 47 k-points) on 16 vCPUs (AMD EPYC).", "r²SCAN+SOC single point with band energies, 3 runs (36 atoms, 12 k-points): from 1.8 min (bands at 16 k-points) to 3.6 min (bands at 64 k-points) on 16 vCPUs (Intel Xeon), summing to 7.4 min.", "r²SCAN+SOC single point with band energies (36 atoms, 12 k-points, bands at 126 k-points): 9.2 min on 16 vCPUs (Intel Xeon).", "BoltzTraP2, band interpolation and Boltzmann transport, 3 runs (36 atoms, 31 bands): from 21 s (152 irreducible k-points) to 25 s (203 irreducible k-points) on 4 vCPUs (Intel Xeon), summing to 68 s.", "BoltzTraP2, band interpolation and search for valleys (36 atoms, 31 bands, 83 irreducible k-points): 2 s on 4 vCPUs (AMD EPYC).", "Together these used 4.8 vCPU-hours."]}}